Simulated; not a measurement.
{"formula": "K3Pu(BO3)2", "space_group": "C2/m", "property": "refractive index and optical absorption", "method": {"name": "r²SCAN by independent particles, moved to HSE06's gap, without excitons, local fields, phonons or spin–orbit coupling", "program": "dft", "known_error": "We have no test on magnets, and in our tests on 54 other crystals with direct gaps over 1.2 eV, it missed the refractive index measured below the gap by 3% on average."}, "notes": ["Spin–orbit coupling, which is left out, splits a partly filled f shell, and may change the gap and this spectrum markedly.", "The onsets share the error of HSE06's gap. We have no test on such magnets, and in our tests on four magnetic dioxides of actinides HSE06 missed the measured gap by 0.3 eV on average.", "Coordinates of k are in the reciprocal axes of the conventional cell.", "The remaining notes are on the crystal's structure and ground state.", "A partly filled 5f shell has several states in r²SCAN, and a calculation can end in one that is up to 0.1 eV per atom above the lowest, with another gap and another ranking of the magnetic orders. An order of the 5f electrons can distort a crystal far more here than it really does: in our tests it strained a cubic one by 3.5%.", "r²SCAN puts the filled 5f levels of plutonium too high and the empty ones too low, so the real gap may be much wider than r²SCAN's, as it was by 1.5 to 2 eV in our tests of three dioxides.", "With spin–orbit coupling a gap in r²SCAN is usually too narrow, so it needn't be nearer the real one than the gap without.", "r²SCAN can choose the wrong magnetic order, or give one to a crystal that really has none."], "caution": "Some of these results are doubtful; see the notes after them.", "values": {"refractive_index_at_long_wavelengths": 1.66, "electronic_permittivity": 2.75, "refractive_index_at_589_nm": 1.68, "refractive_index_at_589_nm_by_polarisation": {"at 18° from c": 1.65, "at 11° from a": 1.7, "at 3° from b": 1.7}, "birefringence_at_long_wavelengths": 0.042, "birefringence_at_589_nm": 0.047, "abbe_number": 35, "onset_of_direct_absorption_at_1_per_μm_eV": 3.26, "onset_above_band_gap_eV": 0.28, "onset_of_direct_absorption_at_10_per_μm_eV": 5.42, "direct_absorption_at_589_nm_per_μm": 0, "efficiency_of_an_ideal_solar_cell_0.5_μm_thick_by_direct_absorption_percent": 2.6}, "structure": {"cell": {"a": 9.661, "b": 5.611, "c": 6.829, "beta": 96.84}, "sites": [["K", "2a", 0, 0, 0], ["K", "4i", 0.3365, 0, 0.7598], ["Pu", "2c", 0, 0, 0.5], ["B", "4i", 0.3352, 0, 0.2881], ["O", "4i", 0.1979, 0, 0.3263], ["O", "8j", 0.0956, 0.2867, 0.7316]], "relaxed_in": "r²SCAN", "starting_structure": "a calculated one from the Alexandria database"}, "ground_state": {"method": "r²SCAN", "program": "dft", "energy_above_hull_meV_per_atom": 0, "magnetic_order": "ferromagnetic", "kind_of_order_is_decided_in_this_method": false}, "notes_on_the_results": {"notes": ["Every transition is moved up by 1.83 eV, which makes the least direct gap 2.97 eV, as in HSE06. That is also its band gap.", "The transition across r²SCAN's least direct gap, at the zone-boundary point k = (0, 0, 0.5), is forbidden or nearly so: its Kane energy 2|p|²/m is under 0.01 eV. No transition at that point up to 3.0 eV higher has a mean Kane energy of 1 eV.", "Some polarisation reaches 1 per μm at 3.21 eV, and at 3.72 eV all of them do, a spread of 0.51 eV. The first polarisation lies along b and the last at 18° from c, 90° apart. In between, the strongest absorption falls back to 1.7 per μm, at 3.51 eV.", "Up to 10 eV, the mean ε₂, smoothed by 0.1 eV, has peaks of 0.20 at 3.4 eV, 0.94 at 5.8 eV and 0.85 at 7.5 eV.", "Sunlight (AM1.5G) offers 2.0 mA/cm² above the band gap of 2.97 eV, of which a film 500 nm thick on a mirror, with no reflection at its front, absorbs 1.1. With only the radiative loss of a perfect absorber with that gap, a film's efficiency would be 2.6%. That is as uncertain as the absorption near the edge.", "The shift exceeds the gap that it corrects, so the strength of the absorption near the edge is uncertain. Where that absorption is strong, the index is uncertain too, even at long wavelengths. In a magnet one shift for all transitions is crude, and those within an ion's own shell, which colour many such crystals, are missing. With Pu, spin–orbit coupling could lower the edge by anything from almost nothing to about 1.2 eV, and no value from this spectrum is corrected for that. If p, d or f levels of Pu form a band edge, spin–orbit coupling mixes them, which can brighten a weak or forbidden transition, though not one that parity forbids, and can shrink the spread between polarisations. r²SCAN misplaces the f levels of Pu, so the transitions from or to them are unreliable.", "The remaining notes are on the crystal's structure and ground state.", "The crystal's relaxation began in space group P-3m1 with 12 atoms in the primitive cell, and didn't keep that symmetry.", "The ground state's moments on plutonium are the spins alone, without the orbital moments that spin–orbit coupling brings. The real moments on plutonium, and their order, may be quite different, or they may vanish.", "The magnetic order is undecided, since the lowest states are too close to rank with confidence."]}, "run_times": {"this_property": ["HSE06 single point with band energies, 2 runs (12 atoms, 36 k-points, bands at 4 k-points, spin-polarised): 2.9 to 3.4 min each on 16 vCPUs (Intel Xeon).", "PBEsol+U single point, 2 runs (12 atoms, 18 k-points, spin-polarised): 9 to 21 s each on 4 vCPUs (Intel Xeon).", "PBEsol+U search for the lowest filling of the orbitals (12 atoms, 18 k-points, spin-polarised, light settings): 39 s on 4 vCPUs (Intel Xeon).", "r²SCAN single point with independent-particle optics, 2 runs (12 atoms, 240 k-points, spin-polarised): 52 s (1 k-point for the optics, 29 empty bands) and 1.9 min (51 empty bands, k·p interpolation between the k-points) on 16 vCPUs.", "Together these used 2.5 vCPU-hours."]}}